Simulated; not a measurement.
{"formula": "Mn2CoRhAs2", "space_group": "Pm", "property": "plasma frequency and Fermi velocity", "method": {"name": "r²SCAN", "program": "The DFT code and BoltzTraP2 26.3.1", "known_error": "In our tests on 28 metals, its plasma frequencies missed the measured ones by 13% in the median and were mostly too high, most of all in the magnets Fe and FeSn, at 1.7 and 2.6 times the measured."}, "notes": ["BoltzTraP2 interpolated the bands from 590 irreducible k-points. The sums over the Fermi surface are at 300 K, without spin–orbit coupling. The plasma frequency is Drude's, unscreened. All electrons are taken to have one mean free path λ, which isn't calculated. Correlations that make electrons heavier are left out.", "These are the figures of the magnetic order that is given, and can change much with that order.", "The remaining notes are on the crystal's structure and ground state.", "r²SCAN puts the magnetic metals Cr, Fe and Co too low in energy beside many of their compounds, so one that has been made can seem unstable, most of all where that element is among its competing phases.", "r²SCAN can give a metal moments that are too large, or that the real one lacks, and can choose the wrong order.", "r²SCAN's large moments on Mn made several metals' volumes over 5% too large in our tests."], "structure": {"cell": {"a": 6.297, "b": 3.664, "c": 11.035, "beta": 90.53}, "sites": [["Mn", "1a", 0, 0, 0], ["Mn", "1a", -0.0116, 0, 0.4071], ["Mn", "1a", 0.0979, 0, 0.6981], ["Mn", "1a", 0.4882, 0, 0.4897], ["Mn", "1a", 0.4928, 0, 0.9096], ["Mn", "1a", 0.6024, 0, 0.2019], ["Co", "1b", 0.3249, 0.5, 0.3304], ["Co", "1b", 0.4296, 0.5, 0.6984], ["Co", "1b", 0.9392, 0.5, 0.2057], ["Rh", "1b", 0.3245, 0.5, 0.0741], ["Rh", "1b", 0.8206, 0.5, 0.8315], ["Rh", "1b", 0.8221, 0.5, 0.5713], ["As", "1a", 0.187, 0, 0.2134], ["As", "1a", 0.6671, 0, 0.6998], ["As", "1b", 0.2031, 0.5, 0.8631], ["As", "1b", 0.2037, 0.5, 0.5298], ["As", "1b", 0.6925, 0.5, 0.3615], ["As", "1b", 0.7074, 0.5, 0.042]], "relaxed_in": "r²SCAN", "starting_structure": "a calculated one from the Materials Project"}, "values": {"plasma_frequency_eV": 2.08, "rms_fermi_velocity_1e5_m_per_s": 2.23, "resistivity_times_mean_free_path_1e-16_ohm_m2": 29.8, "lowest_plasma_frequency_eV": 1.75, "highest_plasma_frequency_eV": 2.43, "resistivity_times_mean_free_path_along_best_axis_1e-16_ohm_m2": 20.5, "resistivity_times_mean_free_path_along_worst_axis_1e-16_ohm_m2": 44.1, "spin_polarisation_of_current_percent": 29}, "ground_state": {"method": "r²SCAN", "program": "dft", "energy_above_hull_meV_per_atom": 23, "magnetic_order": "ferrimagnetic"}, "notes_on_the_results": {"notes": ["The plasma frequency is 2.43 eV along b, 2.00 at 2° from the normal to the bc plane and 1.75 at 2° from c, with a root mean square of 2.08.", "The resistivity times λ is 20.5 × 10⁻¹⁶ Ω m² along b, 34.5 at 3° from the normal to the bc plane and 44.1 at 3° from c, with a harmonic mean of 29.8.", "The mean plasma frequency is 1.67 eV for the majority spin and 1.24 eV for the minority spin, which add in squares. In these sums the two spins have 0.19 and 0.28 states per eV and atom, with root-mean-square velocities of 2.80 and 1.72 × 10⁵ m/s. With one relaxation time, the current's spin polarisation is 29%, in favour of the majority spin."]}, "run_times": {"this_property": ["r²SCAN single point with band energies, 8 runs (18 atoms, 400 k-points, spin-polarised): from 1.7 min (bands at 160 k-points) to 4.8 min (bands at 220 k-points) on 16 vCPUs, summing to 23 min.", "BoltzTraP2, band interpolation and Boltzmann transport, 3 runs (18 atoms, 17 bands): from 5 s (80 irreducible k-points) to 8 s (590 irreducible k-points) on 4 vCPUs (AMD EPYC), summing to 18 s.", "Together these used 6.1 vCPU-hours."]}}